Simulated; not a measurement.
{"formula": "Sr3CaO4", "space_group": "Cmmm", "property": "spin–orbit splittings at the band edges", "method": {"name": "r²SCAN with spin–orbit coupling", "program": "dft", "known_error": "In our tests on 11 semiconductors with no atom heavier than tellurium, r²SCAN's split-off energies were typically 5% under the measured ones (in Carrier and Wei, arXiv:cond-mat/0403409), while its gaps are usually too narrow, and its spin splittings have had only one test against measurement (Sakano et al., arXiv:1205.3005)."}, "notes": ["The bands, and so the gap, were made self-consistent with spin–orbit coupling, with no atom moved.", "The crystal has an inversion, which with time reversal keeps every level twofold, so no band's spins are split.", "Coordinates of k are in the reciprocal axes of the conventional cell.", "The remaining notes are on the crystal's structure and ground state.", "The gap in r²SCAN is typically 20 to 30% too narrow, by our tests."], "caution": "Some of these results are doubtful; see the notes after them.", "structure": {"cell": {"a": 7.18, "b": 10.144, "c": 3.587}, "sites": [["Sr", "2a", 0, 0, 0], ["Sr", "4f", 0.25, 0.25, 0.5], ["Ca", "2b", 0.5, 0, 0], ["O", "4h", 0.2591, 0, 0.5], ["O", "4i", 0, 0.2551, 0]], "relaxed_in": "r²SCAN", "starting_structure": "a calculated one from the Alexandria database"}, "values": {"r²SCAN_gap_without_the_coupling_eV": 3.78, "r²SCAN_gap_with_the_coupling_eV": 3.76, "valence_top_at": "Γ", "conduction_bottom_at": "zone-boundary point k = (0, 1, 0.5)", "valence_spin_splitting_meV": 0, "valence_spin_splitting_coefficient_α_eV_Å": 0, "conduction_spin_splitting_meV": 0, "conduction_spin_splitting_coefficient_α_eV_Å": 0}, "ground_state": {"method": "r²SCAN", "program": "dft", "energy_above_hull_meV_per_atom": 27, "magnetic_order": "none"}, "notes_on_the_results": {"notes": ["Without the coupling, the valence edge at Γ has three levels within 26 meV. With it, the second pair of levels there lies 19 meV lower than the first, and the third 79 meV lower. The closest fit to one threefold level has a split-off energy of 66 meV. That doesn't count as a value, since without the coupling another level lies only 192 meV beyond them, and may be among those pairs.", "Without the coupling, the conduction edge isn't a threefold level that lies clear of the other bands, so it gets no split-off energy.", "The remaining notes are on the crystal's structure and ground state.", "Learned potentials relaxed some other structures of this formula and put them higher, and DFT didn't calculate them, so one may still be lower."]}, "run_times": {"this_property": ["r²SCAN+SOC single point with band energies (8 atoms, 80 k-points, with a search for the band edges): 74 s on 16 vCPUs (AMD EPYC)."]}}